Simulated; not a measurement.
{"subject": "Diffusion of one Bi adatom on monolayer WS₂", "series": ["Adatoms on monolayer WS₂, in which the adatom changes", "Bi adatoms on free-standing monolayers, in which the monolayer changes"], "substrate": "The cell has W₁₆S₃₂ and one adatom, in 12.68 × 12.68 Å at 60°, and is 18.6 Å high. The sheet is free-standing, with no atom held, and its unstrained r²SCAN+rVV10 lattice constant is 3.170 Å. The clean slab was relaxed in each semilocal method, also from one random shake, which found nothing lower by over 0.02 eV.", "method": {"r²SCAN+rVV10": "Plane-wave PAW in the DFT code, with a cutoff of 450 eV (the middle of a smooth one), 2 × 2 k-points centred on Γ, Gaussian smearing of 0.01 eV extrapolated to zero, and a dipole correction. Spin is collinear, with a free moment. Each site and saddle is converged to 0.03 eV/Å on DFT's own forces, and each saddle's DFT curvature along its path is negative or nearly zero, unless a doubt says otherwise. Forces had an SCF tolerance of 1e-6 eV an atom, which is looser than the default. Each energy had the default, and the program's search for lower electronic states.", "rev-vdW-DF2": "Converged in the same way at its own lattice constant (+0.1%), with a cutoff of 420 eV. Its points began at r²SCAN+rVV10's, and it had no search of its own for other sites or paths.", "PBEsol": "Converged in the same way at its own lattice constant (-0.8%), with a cutoff of 420 eV. Its points began at r²SCAN+rVV10's, and it had no search of its own for other sites or paths.", "HSE06+D3(BJ)": "Single points on r²SCAN+rVV10's structures, at 420 eV, with the search for lower electronic states. D3 has its published weights, under which its coefficients can jump along a path, so the barriers are HSE06's without it. Only each route's highest saddle was repeated.", "search": "The learned potential PET-MAD-S v1.6.0 and then PET-OMat-S v1.0.0, corrected to this case's 67 r²SCAN+rVV10 points, proposed the structures. From 6 unlike places it found 5 sites and traced 4 paths between sites. Exchange with the surface's atoms isn't covered. Every energy here is DFT's, but which sites a saddle joins, and the stability of each point in other directions, rest on that corrected potential.", "left_out": "The energies have no zero-point or thermal part, and no spin–orbit coupling. The cell is neutral, and the surface has no defects but those named."}, "known_errors": ["Against 87 measured barriers on flat faces, mostly of metals, r²SCAN+rVV10's median error is 26% (0.08 eV), more often too high than too low, which misses our mark of 20%. Between cases that share an adatom or a substrate and differ by over 0.1 eV, it has the right order in 169 of 186 pairs, with a mean error of 47% of the mean difference. The measurements have errors too, and those of different laboratories sometimes differ severalfold. Only 9 of them aren't on metals (Ge(001), Si(001), TiO2(110), graphene), and there the median error is 31% (0.09 eV), or 26% in PBEsol.", "Against 26 measured adsorption energies of metal atoms, nearly all on metals, r²SCAN+rVV10's median error is 26% (0.53 eV; always guessing the measured median gives 15%), and it binds too strongly in 21. That misses our mark of 10%.", "A harder search from other starts, begun on another potential, was made for 10 random cases of this sort. It changed 1 of 8 barriers by over 0.03 eV (+0.03 eV), and 1 more had a value in only one of the searches. Rearranged structures are only met by chance, and it met one over 0.1 eV below the usual search's lowest in none of those cases. In one its lowest site was 0.4 eV (15%) higher.", "In 5 random cases on sheets, a wider cell changed barriers by a mean of 0.01 eV (2% of their mean size) and at most 0.02 eV, and adsorption energies by a mean of 0.03 eV (1% of their mean size) and at most 0.08 eV. In 1 case the larger cell gave no barrier."], "meanings": "An adsorption energy is from the clean slab and the free atom, and is negative where the atom binds. A barrier for hopping is the highest saddle on the lowest route that was found from the adatom's lowest site to a copy of it, less that site's energy. A structure counts as rearranged, and not as a site, if an atom of the slab has left its place, or if the adatom lies over 2 Å below where it would touch the slab from above (by covalent radii).", "energies_eV": {"barrier for hopping, in the easiest direction": {"r²SCAN+rVV10": 0.015, "rev-vdW-DF2": 0.025, "PBEsol": 0.036}, "adsorption energy": {"r²SCAN+rVV10": -0.276, "rev-vdW-DF2": -0.334, "PBEsol": -0.229, "HSE06+D3(BJ)": -0.523}}, "not_found": ["HSE06 has no barrier for hopping in the easiest direction, as it puts the saddle's structure 0.002 eV below the site's."], "agreement_between_methods": ["The barrier for hopping spans 0.021 eV among these 3 methods, or 83% of their mean size.", "The adsorption energy spans 0.294 eV among these 4 methods, or 86% of their mean size.", "They agree on the sign of each energy that more than one of them gives."], "rates_per_second": {"about": "At 25, 100, 250 and 400 °C, for crossing one copy of that saddle from the site that its barrier counts from, by transition-state theory with no tunnelling or recrossing. The prefactors haven't been checked against measurements, and an error of 0.1 eV in a barrier changes a rate 49-fold at 25 °C and 5.6-fold at 400 °C.", "hopping, in the easiest direction": {"prefactor": "6.2e12, 7.8e12, 1.1e13, 1.4e13 (assumed to be kT/h, so these rates may be tenfold off or more)", "note": "The barrier is under 3 kT from 25 °C in r²SCAN+rVV10, rev-vdW-DF2 and PBEsol. The motion is then no longer by separate hops, and the rate is only a scale.", "r²SCAN+rVV10": "3.5e12, 4.9e12, 7.8e12, 1.1e13", "rev-vdW-DF2": "2.3e12, 3.6e12, 6.3e12, 9.1e12", "PBEsol": "1.5e12, 2.5e12, 4.9e12, 7.5e12", "fastest_over_slowest": "2.3, 1.9, 1.6, 1.4"}}, "routes_in_r²SCAN+rVV10": {"barrier for hopping, in the easiest direction": "Routes of this height span the whole plane. On the corrected potential one of them has 6 moves, of 0.5, 0.7, 0.5, 0.5, 0.7 and 0.5 Å, and advances by (1.6, 2.8) Å."}, "sites_and_saddles_in_r²SCAN+rVV10": {"lowest site": {"place": "a hexagon's centre", "nearest_neighbours_A": "3 S at 3.61", "height_over_the_clean_slab's_outermost_atom_A": 3.11, "most_displaced_atom_of_the_slab": "S, by 0.01 Å", "adatom's_Bader_charge_e": 0.11, "adatom's_Hirshfeld_moment_muB": 2.67, "cell's_moment_muB": 3.0, "highest_filled_and_lowest_empty_level_at_the_sampled_k_points_from_the_vacuum_eV": {"r²SCAN+rVV10": [-5.26, -3.69], "HSE06+D3(BJ)": [-5.44, -3.51]}, "atoms_around_the_adatom_A": "Bi 0.00 0.00 0.00; S -1.59 -0.91 -3.11; S 1.59 -0.91 -3.11; S 0.00 1.84 -3.11; S 0.00 -3.66 -3.11; S -3.17 1.83 -3.11; S 3.17 1.83 -3.11"}, "saddle of the hop": {"energy_over_the_lowest_site_eV": 0.015, "place": "0.4 Å from the site above W", "nearest_neighbours_A": "1 S at 3.56, 1 S at 3.76, 1 S at 3.87", "height_over_the_clean_slab's_outermost_atom_A": 3.23, "most_displaced_atom_of_the_slab": "S, by 0.01 Å", "adatom's_Bader_charge_e": 0.09, "adatom's_Hirshfeld_moment_muB": 2.72, "cell's_moment_muB": 3.0, "highest_filled_and_lowest_empty_level_at_the_sampled_k_points_from_the_vacuum_eV": {"r²SCAN+rVV10": [-5.31, -3.67], "HSE06+D3(BJ)": [-5.51, -3.47]}, "adatom's_rough_share_of_the_motion_along_the_path": 0.98, "atoms_around_the_adatom_A": "Bi 0.00 0.00 0.00; S 0.14 -1.47 -3.23; S -1.44 1.27 -3.23; S 1.72 1.27 -3.23; S -3.03 -1.47 -3.23; W 0.14 0.36 -4.79; S 3.31 -1.47 -3.23"}, "other site 1": {"energy_over_the_lowest_site_eV": 0.008, "place": "0.5 Å from a hexagon's centre", "nearest_neighbours_A": "1 S at 3.58, 1 S at 3.59, 1 S at 3.96, 1 S at 4.46", "height_over_the_clean_slab's_outermost_atom_A": 3.19, "most_displaced_atom_of_the_slab": "W, by 0.01 Å", "adatom's_Bader_charge_e": 0.09, "adatom's_Hirshfeld_moment_muB": 2.7, "cell's_moment_muB": 3.0, "highest_filled_and_lowest_empty_level_at_the_sampled_k_points_from_the_vacuum_eV": {"r²SCAN+rVV10": [-5.28, -3.68]}, "atoms_around_the_adatom_A": "Bi 0.00 0.00 0.00; S 0.45 1.55 -3.19; S -1.13 -1.20 -3.19; S 2.04 -1.20 -3.18; S -2.72 1.55 -3.18; W -1.13 0.63 -4.75"}}, "clean_surface": {"band_edges_on_a_Γ_centred_3x3_mesh_from_the_vacuum_eV": {"r²SCAN+rVV10": [-5.95, -3.98], "HSE06+D3(BJ)": [-6.12, -3.79]}, "the_same_at_the_k_points_of_the_adatom's_runs,_which_can_miss_the_edges": {"r²SCAN+rVV10": [-5.98, -3.7], "HSE06+D3(BJ)": [-6.19, -3.47]}}, "free_atom": {"moment_muB": {"r²SCAN+rVV10": 3.0, "rev-vdW-DF2": 3.0, "PBEsol": 3.0, "HSE06+D3(BJ)": 3.0}}, "run_times": ["r²SCAN+rVV10 scan of a sheet's lattice constant in the DFT code (3 atoms): 13 s on 8 vCPUs (AMD EPYC).", "r²SCAN+rVV10 relaxation of a clean slab (48 atoms): 66 s on 16 vCPUs (AMD EPYC).", "search for sites and paths on the learned potential PET-MAD-S v1.6.0 (49 atoms): 58 s on 8 vCPUs (AMD EPYC).", "r²SCAN+rVV10 single points that steer the search in the DFT code, 8 runs (49 atoms): 10 to 22 s each on one H100.", "search for sites and paths on the learned potential PET-MAD-S v1.6.0, corrected to the DFT points so far, 2 runs (49 atoms): 102 to 159 s each on 8 vCPUs (AMD EPYC, Intel Xeon).", "r²SCAN+rVV10 points that settle a minimum, and its search for lower states, in the DFT code, 4 runs (49 atoms): 44 to 57 s each on one H100.", "r²SCAN+rVV10 points that settle a saddle, and its search for lower states, in the DFT code, 5 runs (49 atoms): 31 to 86 s each on one H100.", "search for sites and paths on the learned potential PET-OMat-S v1.0.0, corrected to the DFT points so far, 7 runs (49 atoms): 73 to 160 s each on 8 vCPUs (AMD EPYC, Intel Xeon).", "r²SCAN+rVV10 single point of a clean slab, with the search for lower states, in the DFT code (48 atoms): 67 s on 16 vCPUs (AMD EPYC).", "r²SCAN+rVV10 states of a free atom in the DFT code (1 atoms): 44 s on 8 vCPUs (AMD EPYC).", "r²SCAN+rVV10 single point of a clean slab, for its band edges, in the DFT code (48 atoms): 16 s on 32 vCPUs (Intel Xeon).", "r²SCAN+rVV10 single points for the adatom's vibrations in the DFT code, 2 runs (49 atoms): 21 to 25 s each on one H100.", "rev-vdW-DF2 scan of a sheet's lattice constant in the DFT code (3 atoms): 23 s on 8 vCPUs (AMD EPYC).", "rev-vdW-DF2 relaxation of a clean slab, 2 runs (48 atoms): 11 to 73 s each on 16 vCPUs (AMD EPYC, Intel Xeon 6975P-C).", "rev-vdW-DF2 single point of a clean slab, with the search for lower states, in the DFT code (48 atoms): 62 s on 16 vCPUs (Intel Xeon).", "rev-vdW-DF2 states of a free atom in the DFT code (1 atoms): 22 s on 8 vCPUs (AMD EPYC).", "rev-vdW-DF2 points that settle a minimum, and its search for lower states, in the DFT code, 3 runs (49 atoms): 30 to 42 s each on one H100.", "rev-vdW-DF2 points that settle a saddle, and its search for lower states, in the DFT code, 3 runs (49 atoms): 30 to 52 s each on one H100.", "PBEsol scan of a sheet's lattice constant in the DFT code (3 atoms): 12 s on 8 vCPUs (AMD EPYC).", "PBEsol relaxation of a clean slab, 2 runs (48 atoms): 9 to 92 s each on 16 vCPUs (AMD EPYC, Intel Xeon).", "PBEsol single point of a clean slab, with the search for lower states, in the DFT code (48 atoms): 34 s on 16 vCPUs (AMD EPYC).", "PBEsol states of a free atom in the DFT code (1 atoms): 13 s on 8 vCPUs (AMD EPYC).", "PBEsol points that settle a minimum, and its search for lower states, in the DFT code, 3 runs (49 atoms): 31 to 57 s each on one H100.", "PBEsol points that settle a saddle, and its search for lower states, in the DFT code, 3 runs (49 atoms): 41 to 63 s each on one H100.", "HSE06+D3(BJ) single point of a clean slab, with the search for lower states, in the DFT code (48 atoms): 701 s on 32 vCPUs (AMD EPYC 9755).", "HSE06+D3(BJ) states of a free atom in the DFT code (1 atoms): 27 s on 8 vCPUs (AMD EPYC).", "HSE06+D3(BJ) single point of a clean slab, for its band edges, in the DFT code (48 atoms): 32 s on 32 vCPUs (Intel Xeon).", "HSE06+D3(BJ) single points, with the search for lower states, in the DFT code (49 atoms): 49 s on one H100."]}